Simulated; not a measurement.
{"property": "XPS core-level shifts at a defect", "host": "monoclinic HfO₂", "formula": "HfO2", "space_group": "P2_1/c", "defect": "Si on a site of Hf next to Sn on a site of Hf", "symbol": "Si_Hf–Sn_Hf(-2)", "charge": -2, "series": ["Core-level shifts of Si in monoclinic HfO₂", "Core-level shifts of Sn in monoclinic HfO₂", "Core-level shifts of the host's atoms around a guest on a site of Hf next to Sn on a site of Hf in monoclinic HfO₂"], "method": "Every value is calculated by DFT, and not measured, in the plane-wave PAW program VASP 6.6.1. The cell has 144 sites, on a lattice from r²SCAN in our DFT code, with one mean-value k-point, a cutoff of 410 eV and the PAW files Hf_sv_GW, O, Si_GW and Sn_d. The start is the lowest state of this charge in an earlier search of many sites, shapes and spins, in r²SCAN and HSE06. Its relaxation is in the meta-GGA r²SCAN, as a closed shell. That state's bonds, charges and core levels are used to choose at most three atoms, within 5.5 Å of the defect. On that structure, r²SCAN, the screened hybrid HSE06 and the GGA PBEsol give each one's binding energy as the difference of two total energies (ΔSCF), without and with a whole core hole. Its electron leaves the cell, the valence electrons relax, and the atoms and the other core electrons are held. The hole has no spin, and there is no spin–orbit coupling. Such an energy holds a constant of the PAW file, so only its shift is given, from a reference in the same supercell. Our own code aligns each cell with the perfect one by its far atoms' core levels, and takes out the potential of a charged defect's images, as Kumagai and Oba's point charges (Phys. Rev. B 89, 195205) in the crystal's calculated static permittivity. Bader charges are from critic2, with the smooth valence density summed in the whole density's basins, so they can differ from all-electron ones. The warm-ups start from neutral atoms' density, which in a charged cell draws a harmless warning from VASP's mixer (BRMIX).", "definitions": "A positive shift is to a higher binding energy. It's that between two peaks of one sample, with one Fermi level, in the limit of few defects. A defect that moves the Fermi level also moves all the peaks together, which isn't counted. A charged defect's own potential is counted, with no screening by free carriers or by a nearby defect of the other sign. The initial-state part is from the Kohn–Sham core level in the ground state, and the screening part is the rest, which is negative where the electrons screen the hole better than at the reference. The final state is the one that an SCF with a closed shell reached, and there are no satellites, widths or intensities. Few atoms lie beside a dilute defect, so a shift doesn't show that its peak could be seen. A small v is a vacancy.", "lab_check": "This method missed its lab check, whose mark was a mean miss of 25%. On 36 shifts of a host's atom with one or two known bonds changed, r²SCAN's mean miss was 0.63 eV, or 56% of the measured shifts' mean size (59% in HSE06 and 52% in PBEsol). Of the 34 that were measured at 0.3 eV or more, it gave 33 the right sign and 1 almost no shift, but it gave the smaller shift of Si–H in silicon the wrong sign. All are lines of O, C, Si, Ge or As, so no metal's line was checked, and none was measured at a lone defect in a bulk crystal. They are of the same bond at a surface, at an interface or in a film, where its strain, screening and charge differ. Our shift was too large in 13 of the 14 where our defect was charged (mostly O–H), and too small in 15 of the 22 where it was neutral. On 6 shifts between two forms of a guest, mostly in heavily doped or implanted samples, r²SCAN's mean miss was 2.55 eV (89%), with every sign right. Most of that miss is from two shifts in SiO₂ between forms of opposite charge, which it made about 2.5 times too large.", "known_error": "In our tests in r²SCAN, a cell about twice as large moved 35 shifts at 16 charged defects by a mean 0.02 eV (1.5% of their mean size) and at most 0.08, and 12 shifts at 6 neutral ones by a mean 0.04 eV (6%) and at most 0.15, at a deep defect in silicon. A cutoff of 600 eV with harder PAW files for the light elements moved 20 shifts by a mean 0.01 eV (0.7%). Like atoms' core levels in the perfect cells differ by up to 0.04 eV, and mostly by under 0.01, so a shift of under 0.1 eV means little. Searching 61 defects again, with three times the random moves, found a lower state at 7 of their 183 stable charges (4%).", "notes": ["In our tests on a few gas molecules, the frozen core of this PAW file for Si made Si 2p shifts about 10% larger than all-electron ΔSCF's in PySCF with bonds to F or Cl, and about 20% with bonds to O."], "lines": [{"line": "Si 2p", "atom": "Si1", "which": "the defect's own Si", "neighbours_in_r²SCAN": "4 O at 1.63 to 1.71 Å", "Bader_charge_in_r²SCAN_e": 3.16, "against": "the line of Si_Hf(0) in the same crystal", "shift_eV": {"r²SCAN": -0.66, "HSE06": -0.68, "PBEsol": -0.63}, "agreement_between_methods": "The three methods agree on the sign. They span 0.05 eV, or 8% of their mean size.", "parts_in_r²SCAN_eV": {"initial_state": -0.64, "screening": -0.02}, "alignment_and_images_included_in_r²SCAN_eV": -0.31, "reference_sites_in_r²SCAN": [{"neighbours": "4 O at 1.64 to 1.73 Å", "Bader_charge_e": 3.15}]}, {"line": "Sn 3d", "atom": "Sn2", "which": "the defect's own Sn", "neighbours_in_r²SCAN": "7 O at 2.12 to 2.56 Å", "Bader_charge_in_r²SCAN_e": 1.52, "against": "the line of Sn_Hf(0) in the same crystal", "shift_eV": {"r²SCAN": -1.8, "HSE06": -1.86, "PBEsol": -1.65}, "agreement_between_methods": "The three methods agree on the sign. They span 0.21 eV, or 12% of their mean size.", "parts_in_r²SCAN_eV": {"initial_state": -1.71, "screening": -0.09}, "alignment_and_images_included_in_r²SCAN_eV": -0.39, "reference_sites_in_r²SCAN": [{"neighbours": "7 O at 2.04 to 2.39 Å", "Bader_charge_e": 2.56}]}, {"line": "O 1s", "atom": "O4", "which": "the O whose bonds the defect changes most, or one of several such, which is on or near a site of its own, 1.7 Å from the nearest part of the defect", "neighbours_in_r²SCAN": "1 Si at 1.66 Å, 1 Hf at 2.10 Å and 1 Sn at 2.42 Å", "Bader_charge_in_r²SCAN_e": -1.5, "against": "the line of O on the same kind of site in the perfect crystal", "shift_eV": {"r²SCAN": -0.03, "HSE06": -0.06, "PBEsol": -0.04}, "shift_from_the_mean_line_of_all_its_sites_eV": {"r²SCAN": -0.28, "HSE06": -0.32, "PBEsol": -0.27}, "agreement_between_methods": "The three methods agree that it's within 0.1 eV of zero. They span 0.03 eV.", "parts_in_r²SCAN_eV": {"initial_state": -0.12, "screening": 0.09}, "alignment_and_images_included_in_r²SCAN_eV": -0.37, "reference_sites_in_r²SCAN": [{"share": 0.5, "neighbours": "4 Hf at 2.14 to 2.25 Å", "Bader_charge_e": -1.35, "shift_from_the_mean_eV": 0.24}, {"is_this_atom's": true, "share": 0.5, "neighbours": "3 Hf at 2.04 to 2.14 Å", "Bader_charge_e": -1.29, "shift_from_the_mean_eV": -0.24}]}], "structure_in_r²SCAN": {"shape": "One Si lies 0.54 Å from a 7-fold site of Hf, with 4 O at 1.63 to 1.71 Å. One Sn lies on a 7-fold site of Hf, with 7 O at 2.12 to 2.56 Å. Those two atoms are 3.00 Å apart.", "largest_force_eV_per_Å": 0.03, "triplet_above_the_closed_shell_at_this_structure_and_k_point_eV": 2.73, "nearest_and_most_shifted_atoms": {"columns": "atom, x, y and z (Å from the defect's middle), Bader charge (e), and initial-state shift (eV; Hf 4f, O 1s, Si 2p and Sn 3d) from its own site in the perfect crystal, or for one of the defect's own atoms from its reference", "rows": ["Si1 -0.861 0.131 -1.224 +3.16 -0.64", "Sn2 0.861 -0.131 1.224 +1.52 -1.71", "O3 0.368 -0.882 -0.869 -1.49 -0.02", "O4 -1.163 0.780 0.269 -1.50 -0.12", "O5 -0.132 1.477 -1.888 -1.50 +0.15", "O6 -1.853 -0.876 -2.189 -1.52 +0.12", "O7 -0.084 -1.909 1.887 -1.30 -0.66", "O8 1.961 1.447 2.748 -1.32 -0.78", "O9 2.757 -1.388 0.101 -1.35 -0.66", "O10 2.329 -1.337 2.921 -1.34 -0.72", "O11 2.346 1.473 -0.117 -1.33 -0.58", "O12 -2.599 1.457 -2.768 -1.32 -0.81", "O13 -2.611 -1.490 0.301 -1.30 -0.88", "O14 -0.966 1.573 3.294 -1.32 -0.18", "O15 -3.428 1.595 0.167 -1.29 -1.38", "O16 0.840 -1.721 -3.368 -1.30 -0.30", "Hf17 -3.583 2.788 -1.446 +2.63 -0.74", "Hf18 -1.821 -2.855 1.620 +2.61 -0.73"]}, "references": {"Si_Hf(0)": "One Si lies 0.52 Å from a 7-fold site of Hf, with 4 O at 1.64 to 1.73 Å.", "Sn_Hf(0)": "One Sn lies on a 7-fold site of Hf, with 7 O at 2.04 to 2.39 Å."}, "primitive_cell_Å": ["5.1136 0.0000 -0.0068", "0.0000 5.1816 0.0000", "-0.8647 0.0000 5.2237"], "supercell_matrix": [[-1, 2, -1], [1, 2, 1], [2, -1, -1]], "nearest_image_Å": 12.4}, "run_times": ["r²SCAN relaxation in VASP, with core levels and a triplet's single point, 3 runs (144 atoms): 533 to 1,099 s each on 16 vCPUs (AMD EPYC, Intel Xeon).", "r²SCAN relaxation of the perfect cell in VASP, with core levels and Bader charges (144 atoms): 341 s on 16 vCPUs (AMD EPYC).", "r²SCAN single point in VASP, and its Bader charges in critic2, 4 runs (144 atoms): 196 to 393 s each on 16 vCPUs (AMD EPYC, Intel Xeon).", "r²SCAN single points without a core hole and with each, in VASP, from a semilocal warm-up, 4 runs (144 atoms): 379 to 1,240 s each on 16 vCPUs (AMD EPYC).", "HSE06 single point without a core hole, in VASP, from a semilocal warm-up, 4 runs (144 atoms): 1,096 to 2,164 s each on 16 vCPUs (AMD EPYC, Intel Xeon).", "HSE06 single point with a core hole, in VASP, from a semilocal warm-up, 7 runs (144 atoms): 1,254 to 2,163 s each on 16 vCPUs (AMD EPYC, Intel Xeon).", "PBEsol single points without a core hole and with each, in VASP, from a semilocal warm-up, 4 runs (144 atoms): 199 to 870 s each on 16 vCPUs (AMD EPYC).", "PBEsol single point without a core hole, in VASP, from a semilocal warm-up (144 atoms): 222 s on 16 vCPUs (AMD EPYC)."]}